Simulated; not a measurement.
{"formula": "AgZn4Ga5", "space_group": "C2/m", "property": "orbital make-up of the electronic states", "method": {"name": "r²SCAN, with Löwdin's projections of the states", "program": "our DFT code", "known_error": "In our tests on 61 crystals, our DFT code and VASP agreed within 0.05 eV on a centre and 1 point on a share nine times in ten, but another choice of orbitals often changes a share by 10 to 60% of itself, and typically moves a centre by 0.1 eV, or by 0.3 for an early metal's d and 0.7 for a metal's p."}, "notes": ["Our DFT code projects the states on free atoms' orbitals, made orthogonal by Löwdin's method, and our own script averages over energy, so counts and shares are approximate.", "A shell's centre is the mean energy of the middle 80% of its filled states, over all its element's atoms, and its marks are the means around their 10% and 90% points. Its count includes its share of the bonds, so a formally empty shell has one too.", "In our tests against measurement (in arXiv:1505.05245 and arXiv:2007.11150), r²SCAN put the d states of Zn and Cd 1.6 to 3.2 eV too high.", "Energies are from the Fermi level, and states are counted down to −12 eV, or −17 for Zn 3d, Ga 4s and Ga 4p. A shell may have gaps between its marks, so its centre is a mean and needn't be a level. Weight in a distant band can pull a mark far out, and the centre too.", "Densities of states are of both spins, and are converged to about 5%, except beside narrow peaks and in dips. Those at the Fermi level are averaged over about 0.1 eV, so beside a steep edge they take in its tail.", "The rest of the states lies in shells that aren't named, such as most elements' outer s, or in no orbital, as between the atoms. Most metals' empty p shells aren't projected on, so their neighbours' counts and shares take in part of that weight."], "values": {"filled_shells": {"Ag 4d": {"electrons_per_atom": 9.8, "centre_eV": -5.5, "lower_mark_eV": -6.8, "upper_mark_eV": -4.4}, "Zn 3d": {"electrons_per_atom": 10.0, "centre_eV": -7.86, "lower_mark_eV": -8.3, "upper_mark_eV": -7.3}, "Ga 4s": {"electrons_per_atom": 1.3, "centre_eV": -6.0, "lower_mark_eV": -9.9, "upper_mark_eV": -1.4}, "Ga 4p": {"electrons_per_atom": 2.4, "centre_eV": -3.91, "lower_mark_eV": -8.6, "upper_mark_eV": -0.7}}, "states_at_the_fermi_level_per_eV_per_atom": 0.32, "mean_states_per_eV_per_atom_in_ranges_from_the_fermi_level": {"−1.5 to 0 eV": 0.33, "−0.3 to 0 eV": 0.31, "0 to 0.3 eV": 0.32, "0 to 1.5 eV": 0.32}, "shares_at_the_fermi_level_percent": {"Ga 4p": 54, "Ga 4s": 14, "Ag 4d": 1, "Zn 3d": 1, "the rest": 29}, "states_at_the_fermi_level_per_eV_per_atom_of_its_element": {"Ag 4d": 0.048, "Zn 3d": 0.011, "Ga 4s": 0.093, "Ga 4p": 0.35}}, "structure": {"cell": {"a": 13.373, "b": 3.897, "c": 7.544, "beta": 119.86}, "sites": [["Ag", "2a", 0, 0, 0], ["Zn", "4i", 0.1737, 0, 0.9215], ["Zn", "4i", 0.4819, 0, 0.2335], ["Ga", "2c", 0, 0, 0.5], ["Ga", "4i", 0.3273, 0, 0.4035], ["Ga", "4i", 0.324, 0, 0.7857]], "relaxed_in": "r²SCAN", "starting_structure": "a calculated one from the Alexandria database"}, "ground_state": {"method": "r²SCAN", "program": "our DFT code", "energy_above_hull_meV_per_atom": 118, "magnetic_order": "none"}, "notes_on_the_results": {"notes": ["Within 1.5 eV of the Fermi level the density of states, per eV and atom and averaged over about 0.1 eV, is highest (0.35) at −0.90 eV. Within 1.5 eV of the Fermi level it is lowest (0.29) at +0.80 eV."]}, "run_times": {"this_property": ["Our DFT code, r²SCAN single point with density of states (10 atoms, 10×10×10 k-mesh, 18×18×18 k-mesh for the density of states): 3.0 min on 16 vCPUs (Intel Xeon)."]}}